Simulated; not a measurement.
{"formula": "Ca4Ni2RuC5", "space_group": "C2/m", "property": "Bader charges", "method": {"name": "r²SCAN, with Bader's analysis of the density", "program": "our DFT code", "known_error": "In our tests on over 100 crystals, our DFT code's and VASP's mean charges of an element differed by 0.01 e in the median, and by about 0.3 e at most, in perchlorates, where our DFT code's match a calculation with all the electrons."}, "notes": ["Sites are numbered by element in the order of the structure's list, and are given only where an element's atoms differ by 0.05 e or more.", "A Bader charge is not an oxidation state: in a salt it's usually smaller, and in an alloy it also counts how the atoms share the space.", "Our own script averages the atoms' charges, and gives any maximum of the density on a bond between two like atoms of a non-metal or metalloid to those atoms.", "Electrons between the atoms, as in an electride, count as an atom's unless the density has a maximum there."], "caution": "The crystal's structure or ground state is in some doubt; see the notes after the results.", "structure": {"cell": {"a": 11.036, "b": 3.902, "c": 9.69, "beta": 112.6}, "sites": [["Ca", "4i", 0.1, 0, 0.3946], ["Ca", "4i", 0.253, 0, 0.8374], ["Ni", "4i", 0.4593, 0, 0.166], ["Ru", "2a", 0, 0, 0], ["C", "2b", 0, 0.5, 0], ["C", "4i", 0.3276, 0, 0.3919], ["C", "4i", 0.3978, 0, 0.312]], "relaxed_in": "r²SCAN", "starting_structure": "a calculated one, made by putting other elements into a structure from the Materials Project or the Crystallography Open Database and relaxing it with the learned potential PET-OMat"}, "values": {"mean_charges_e": {"Ca": 1.45, "Ni": -0.22, "Ru": -0.42, "C": -0.98}, "charges_of_unlike_sites_e": {"C1": -1.25, "C2": -0.84, "C3": -0.99}, "mean_basin_volumes_Å3": {"Ca": 13.9, "Ni": 18.1, "Ru": 25.7, "C": 15.0}}, "ground_state": {"method": "r²SCAN", "program": "our DFT code", "energy_above_hull_meV_per_atom": 40, "magnetic_order": "ferromagnetic", "kind_of_order_is_decided_in_this_method": false}, "notes_on_the_results": {"notes": ["The remaining notes are on the crystal's structure and ground state.", "The magnetic order is undecided, since the lowest states are too close to rank with confidence. DFT often gives a metal weak moments that the real one lacks, so this one's may not be real."]}, "run_times": {"this_property": ["Our DFT code, r²SCAN single point with Bader charges (12 atoms, 648 k-points, spin-polarised): 71 s on 16 vCPUs (AMD EPYC)."]}}